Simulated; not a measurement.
{"formula": "LaF3", "space_group": "P-3c1", "property": "shifts of the vibrations at Γ with pressure", "method": {"name": "harmonic modes at Γ, from force constants by perturbation theory in r²SCAN, in cells with 2% less and more volume, with the shape and atoms relaxed", "program": "The DFT code, with our own scripts for the modes and their slopes", "known_error": "In our tests on 14 insulators without moments, half of 62 measured slopes, all under 10 cm⁻¹ per GPa, were met within 0.4, and nine in ten within 1.1."}, "notes": ["A Grüneisen parameter is −d ln ν/d ln V, and a slope is that times the frequency over the bulk modulus, both at zero pressure and 0 K.", "Under 50 cm⁻¹ neither a Grüneisen parameter nor a slope counts as a value, since a small error in the forces can change them much.", "In our tests, two codes' Grüneisen parameters differed by up to 0.15 for lines above 170 cm⁻¹, and mostly by up to 0.4 for those from 90 to 150, and none under 90 was compared. For a line near 90 cm⁻¹ that pressure softens fast, they were −5.9 and −4.4.", "Polar modes are taken at their transverse frequencies.", "The remaining notes are on the crystal's structure and ground state.", "The gap of a halide in r²SCAN is typically 25 to 35% too narrow, by our tests."], "caution": "Some of these results are doubtful; see the notes after them.", "values": {"highest_mode_slope_cm-1_per_GPa": 5.3, "highest_mode_gruneisen_parameter": 1.38, "least_gruneisen_parameter_of_modes_from_50_cm-1": 0.0, "modes": [{"frequency_cm-1": 20, "symmetry": "A2g", "allowed_in": "neither Raman nor infrared", "gruneisen_parameter": null, "slope_cm-1_per_GPa": null, "kinetic_energy_and_motion": "F 86%"}, {"frequency_cm-1": 24, "symmetry": "A2u", "allowed_in": "infrared", "gruneisen_parameter": null, "slope_cm-1_per_GPa": null, "kinetic_energy_and_motion": "F 89%"}, {"frequency_cm-1": 75, "symmetry": "Eg", "allowed_in": "Raman", "gruneisen_parameter": 1.6, "slope_cm-1_per_GPa": 1.1, "kinetic_energy_and_motion": "La 91%"}, {"frequency_cm-1": 89, "symmetry": "A1u", "allowed_in": "neither Raman nor infrared", "gruneisen_parameter": 2.6, "slope_cm-1_per_GPa": 2.0, "kinetic_energy_and_motion": "F 80%, La 20%"}, {"frequency_cm-1": 97, "symmetry": "Eu", "allowed_in": "infrared", "gruneisen_parameter": 1.3, "slope_cm-1_per_GPa": 1.1, "kinetic_energy_and_motion": "La 67%, F 33%"}, {"frequency_cm-1": 108, "symmetry": "Eg", "allowed_in": "Raman", "gruneisen_parameter": 1.8, "slope_cm-1_per_GPa": 1.8, "kinetic_energy_and_motion": "La 77%, F 23%"}, {"frequency_cm-1": 117, "symmetry": "A1g", "allowed_in": "Raman", "gruneisen_parameter": 2.3, "slope_cm-1_per_GPa": 2.4, "kinetic_energy_and_motion": "F 53%, La 47%"}, {"frequency_cm-1": 126, "symmetry": "Eu", "allowed_in": "infrared", "gruneisen_parameter": 0.9, "slope_cm-1_per_GPa": 1.0, "kinetic_energy_and_motion": "La 56%, F 44%"}, {"frequency_cm-1": 133, "symmetry": "A2g", "allowed_in": "neither Raman nor infrared", "gruneisen_parameter": 0.0, "slope_cm-1_per_GPa": 0.0, "kinetic_energy_and_motion": "F 76%, La 24%"}, {"frequency_cm-1": 140, "symmetry": "Eg", "allowed_in": "Raman", "gruneisen_parameter": 2.5, "slope_cm-1_per_GPa": 3.1, "kinetic_energy_and_motion": "La 61%, F 39%"}, {"frequency_cm-1": 158, "symmetry": "Eg", "allowed_in": "Raman", "gruneisen_parameter": 1.1, "slope_cm-1_per_GPa": 1.6, "kinetic_energy_and_motion": "F 66%, La 34%"}, {"frequency_cm-1": 159, "symmetry": "Eu", "allowed_in": "infrared", "gruneisen_parameter": 2.0, "slope_cm-1_per_GPa": 2.8, "kinetic_energy_and_motion": "F 52%, La 48%"}, {"frequency_cm-1": 160, "symmetry": "A2u", "allowed_in": "infrared", "gruneisen_parameter": 0.6, "slope_cm-1_per_GPa": 0.8, "kinetic_energy_and_motion": "F 58%, La 42%"}, {"frequency_cm-1": 167, "symmetry": "A1u", "allowed_in": "neither Raman nor infrared", "gruneisen_parameter": 1.1, "slope_cm-1_per_GPa": 1.7, "kinetic_energy_and_motion": "La 78%, F 22%"}, {"frequency_cm-1": 177, "symmetry": "A2g", "allowed_in": "neither Raman nor infrared", "gruneisen_parameter": 0.96, "slope_cm-1_per_GPa": 1.5, "kinetic_energy_and_motion": "La 79%, F 21%"}, {"frequency_cm-1": 187, "symmetry": "Eu", "allowed_in": "infrared", "gruneisen_parameter": 1.86, "slope_cm-1_per_GPa": 3.1, "kinetic_energy_and_motion": "F 76%, La 24%"}, {"frequency_cm-1": 188, "symmetry": "A2u", "allowed_in": "infrared", "gruneisen_parameter": 2.36, "slope_cm-1_per_GPa": 3.9, "kinetic_energy_and_motion": "F 62%, La 38%"}, {"frequency_cm-1": 195, "symmetry": "Eg", "allowed_in": "Raman", "gruneisen_parameter": 1.66, "slope_cm-1_per_GPa": 2.9, "kinetic_energy_and_motion": "F 83%, La 17%"}, {"frequency_cm-1": 197, "symmetry": "A2g", "allowed_in": "neither Raman nor infrared", "gruneisen_parameter": 2.18, "slope_cm-1_per_GPa": 3.8, "kinetic_energy_and_motion": "F 61%, La 39%"}, {"frequency_cm-1": 198, "symmetry": "Eu", "allowed_in": "infrared", "gruneisen_parameter": 3.06, "slope_cm-1_per_GPa": 5.4, "kinetic_energy_and_motion": "F 93%; stretches La–F"}, {"frequency_cm-1": 201, "symmetry": "A1g", "allowed_in": "Raman", "gruneisen_parameter": 1.84, "slope_cm-1_per_GPa": 3.3, "kinetic_energy_and_motion": "F 52%, La 48%"}, {"frequency_cm-1": 215, "symmetry": "Eg", "allowed_in": "Raman", "gruneisen_parameter": 2.48, "slope_cm-1_per_GPa": 4.8, "kinetic_energy_and_motion": "F 96%"}, {"frequency_cm-1": 216, "symmetry": "A1u", "allowed_in": "neither Raman nor infrared", "gruneisen_parameter": 1.55, "slope_cm-1_per_GPa": 3.0, "kinetic_energy_and_motion": "F 98%"}, {"frequency_cm-1": 219, "symmetry": "A2u", "allowed_in": "infrared", "gruneisen_parameter": 0.94, "slope_cm-1_per_GPa": 1.8, "kinetic_energy_and_motion": "F 83%, La 17%"}, {"frequency_cm-1": 224, "symmetry": "A1g", "allowed_in": "Raman", "gruneisen_parameter": 0.44, "slope_cm-1_per_GPa": 0.9, "kinetic_energy_and_motion": "F 99%"}, {"frequency_cm-1": 234, "symmetry": "Eu", "allowed_in": "infrared", "gruneisen_parameter": 2.36, "slope_cm-1_per_GPa": 4.9, "kinetic_energy_and_motion": "F 84%, La 16%; stretches La–F"}, {"frequency_cm-1": 259, "symmetry": "Eu", "allowed_in": "infrared", "gruneisen_parameter": 2.27, "slope_cm-1_per_GPa": 5.2, "kinetic_energy_and_motion": "F 95%; stretches La–F"}, {"frequency_cm-1": 264, "symmetry": "A2u", "allowed_in": "infrared", "gruneisen_parameter": 1.33, "slope_cm-1_per_GPa": 3.1, "kinetic_energy_and_motion": "F 87%"}, {"frequency_cm-1": 266, "symmetry": "A2g", "allowed_in": "neither Raman nor infrared", "gruneisen_parameter": 0.73, "slope_cm-1_per_GPa": 1.7, "kinetic_energy_and_motion": "F 65%, La 35%"}, {"frequency_cm-1": 284, "symmetry": "Eg", "allowed_in": "Raman", "gruneisen_parameter": 1.67, "slope_cm-1_per_GPa": 4.2, "kinetic_energy_and_motion": "F 90%; stretches La–F"}, {"frequency_cm-1": 289, "symmetry": "Eg", "allowed_in": "Raman", "gruneisen_parameter": 1.85, "slope_cm-1_per_GPa": 4.7, "kinetic_energy_and_motion": "F 98%; stretches La–F"}, {"frequency_cm-1": 289, "symmetry": "A2g", "allowed_in": "neither Raman nor infrared", "gruneisen_parameter": 1.18, "slope_cm-1_per_GPa": 3.0, "kinetic_energy_and_motion": "F 95%; stretches La–F"}, {"frequency_cm-1": 295, "symmetry": "A1g", "allowed_in": "Raman", "gruneisen_parameter": 1.25, "slope_cm-1_per_GPa": 3.3, "kinetic_energy_and_motion": "F 96%"}, {"frequency_cm-1": 301, "symmetry": "Eg", "allowed_in": "Raman", "gruneisen_parameter": 2.63, "slope_cm-1_per_GPa": 7.0, "kinetic_energy_and_motion": "F 98%; stretches La–F"}, {"frequency_cm-1": 304, "symmetry": "Eu", "allowed_in": "infrared", "gruneisen_parameter": 2.31, "slope_cm-1_per_GPa": 6.2, "kinetic_energy_and_motion": "F 98%; stretches La–F"}, {"frequency_cm-1": 304, "symmetry": "A2u", "allowed_in": "infrared", "gruneisen_parameter": 1.32, "slope_cm-1_per_GPa": 3.6, "kinetic_energy_and_motion": "F 91%"}, {"frequency_cm-1": 321, "symmetry": "A2g", "allowed_in": "neither Raman nor infrared", "gruneisen_parameter": 1.35, "slope_cm-1_per_GPa": 3.8, "kinetic_energy_and_motion": "F 95%"}, {"frequency_cm-1": 322, "symmetry": "A1u", "allowed_in": "neither Raman nor infrared", "gruneisen_parameter": 1.05, "slope_cm-1_per_GPa": 3.0, "kinetic_energy_and_motion": "F 100%"}, {"frequency_cm-1": 338, "symmetry": "Eu", "allowed_in": "infrared", "gruneisen_parameter": 1.98, "slope_cm-1_per_GPa": 5.9, "kinetic_energy_and_motion": "F 98%; stretches La–F"}, {"frequency_cm-1": 352, "symmetry": "Eg", "allowed_in": "Raman", "gruneisen_parameter": 1.64, "slope_cm-1_per_GPa": 5.1, "kinetic_energy_and_motion": "F 99%; stretches La–F"}, {"frequency_cm-1": 353, "symmetry": "Eu", "allowed_in": "infrared", "gruneisen_parameter": 1.78, "slope_cm-1_per_GPa": 5.6, "kinetic_energy_and_motion": "F 100%; stretches La–F"}, {"frequency_cm-1": 355, "symmetry": "Eg", "allowed_in": "Raman", "gruneisen_parameter": 1.74, "slope_cm-1_per_GPa": 5.5, "kinetic_energy_and_motion": "F 99%; stretches La–F"}, {"frequency_cm-1": 376, "symmetry": "A1g", "allowed_in": "Raman", "gruneisen_parameter": 1.9, "slope_cm-1_per_GPa": 6.3, "kinetic_energy_and_motion": "F 100%; stretches La–F"}, {"frequency_cm-1": 422, "symmetry": "Eu", "allowed_in": "infrared", "gruneisen_parameter": 1.36, "slope_cm-1_per_GPa": 5.1, "kinetic_energy_and_motion": "F 100%; stretches La–F"}, {"frequency_cm-1": 432, "symmetry": "A1u", "allowed_in": "neither Raman nor infrared", "gruneisen_parameter": 1.45, "slope_cm-1_per_GPa": 5.5, "kinetic_energy_and_motion": "F 100%; stretches La–F"}, {"frequency_cm-1": 435, "symmetry": "Eg", "allowed_in": "Raman", "gruneisen_parameter": 1.38, "slope_cm-1_per_GPa": 5.3, "kinetic_energy_and_motion": "F 100%; stretches La–F"}], "bulk_modulus_GPa": 113, "percent_change_of_axes_for_1_percent_of_volume": {"a": 0.34, "c": 0.31}}, "measured": ["Measured: bulk modulus 100 GPa.", "Measured: bulk modulus 104.9 GPa (tysonite)."], "structure": {"cell": {"a": 7.184, "c": 7.35}, "sites": [["La", "6f", 0.3419, 0, 0.25], ["F", "2a", 0, 0, 0.25], ["F", "4d", "1/3", "2/3", 0.1828], ["F", "12g", 0.0562, 0.3678, 0.9187]], "relaxed_in": "r²SCAN", "starting_structure": "a measured one from the Crystallography Open Database"}, "ground_state": {"method": "r²SCAN", "program": "dft", "energy_above_hull_meV_per_atom": 0, "magnetic_order": "none"}, "notes_on_the_results": {"notes": ["The line at 24 cm⁻¹ would turn imaginary within the range of volume, so its slope holds only close to the relaxed crystal.", "In its harmonic spectrum, by frozen waves, a mode at Γ or on the zone's boundary is too soft, beside the calculation's noise, to be sure of its frequency or that it's real."]}, "run_times": {"this_property": ["r²SCAN relaxation in a fixed cell, 5 runs (24 atoms, 135 k-points): from 8 s (1 step) to 15 s (3 steps) on 16 vCPUs (AMD EPYC), summing to 63 s.", "r²SCAN DFPT Γ-point phonons with their ground state, 3 runs (24 atoms, 36 k-points): 38 to 41 s each on 16 vCPUs (AMD EPYC), summing to 1.9 min.", "Together these used 48 vCPU-minutes."]}}